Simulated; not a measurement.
{"formula": "ScZr3Ni2", "space_group": "Pmc2_1", "property": "electric field gradients and quadrupole couplings", "method": {"name": "r²SCAN", "program": "our DFT code", "known_error": "In our tests on 74 crystals, 83 quadrupole couplings of various elements lay typically 10% from the measured ones, and within 25% four times in five, though small ones can be far off."}, "notes": ["The gradients are for atoms at rest. Vzz is the tensor's principal value of largest size. A coupling is the size of eQVzz/h, for the isotope's tabulated quadrupole moment Q (Stone, IAEA, INDC(NDS)-0833, 2021). A site's number counts its element's sites in the structure's order."], "caution": "Some of these results are doubtful; see the notes after them.", "structure": {"cell": {"a": 3.313, "b": 8.763, "c": 7.918}, "sites": [["Sc", "2a", 0, 0.0764, 0], ["Zr", "2a", 0, 0.2805, 0.3501], ["Zr", "2b", 0.5, 0.2086, 0.664], ["Zr", "2b", 0.5, 0.4385, 0.023], ["Ni", "2a", 0, 0.4178, 0.7472], ["Ni", "2b", 0.5, 0.0687, 0.284]], "relaxed_in": "r²SCAN", "starting_structure": "a calculated one from the Alexandria database"}, "values": {"sites": {"Sc": {"Vzz_1e21_V_per_m2": -1.59, "asymmetry": 0.45, "Vzz_axis": "at 43° to its shortest bond (to Ni)", "isotope": "45Sc", "quadrupole_coupling_size_MHz": 8.47, "highest_NQR_line_MHz": 1.78}, "Zr1": {"Vzz_1e21_V_per_m2": 4.45, "asymmetry": 0.83, "isotope": "91Zr", "quadrupole_coupling_size_MHz": 19.0, "highest_NQR_line_MHz": 5.15}, "Zr2": {"Vzz_1e21_V_per_m2": -3.72, "asymmetry": 0.29, "isotope": "91Zr", "quadrupole_coupling_size_MHz": 15.8, "highest_NQR_line_MHz": 4.68}, "Zr3": {"Vzz_1e21_V_per_m2": -3.26, "asymmetry": 0.51, "isotope": "91Zr", "quadrupole_coupling_size_MHz": 13.9, "highest_NQR_line_MHz": 3.98}, "Ni1": {"Vzz_1e21_V_per_m2": -3.53, "asymmetry": 0.54, "isotope": "61Ni", "quadrupole_coupling_size_MHz": 13.8, "highest_NQR_line_MHz": 7.23}, "Ni2": {"Vzz_1e21_V_per_m2": -4.72, "asymmetry": 0.57, "isotope": "61Ni", "quadrupole_coupling_size_MHz": 18.5, "highest_NQR_line_MHz": 9.74}}}, "ground_state": {"method": "r²SCAN", "program": "our DFT code", "energy_above_hull_meV_per_atom": 72, "magnetic_order": "none"}, "notes_on_the_results": {"notes": ["The gradient at Ni1 and Ni2 is less sure than the known error says. In our repeats of gradients over 0.3 × 10²¹ V/m² that passed our other checks, our DFT code's and VASP's sizes differed by over a quarter at 17 of 48 sites of Ni and 12 of 44 of Ir, against 4% of all others.", "At Zr1, Zr2, Zr3, Ni1 and Ni2, a coarser mesh of k-points may change the gradient by up to a quarter, or by 0.04 × 10²¹ V/m² where it is small.", "Where the asymmetry is near 1, Vzz's sign and axis say little."]}, "run_times": {"this_property": ["Our DFT code, r²SCAN single point with electric field gradients, 2 runs (12 atoms): 24 s (400 k-points) and 44 s (840 k-points) on 16 vCPUs (AMD EPYC)."]}}